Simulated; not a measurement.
{"formula": "KInF3", "space_group": "C2/m", "property": "band gap", "method": {"name": "HSE06, without phonons or spin–orbit coupling, but for the values that name the coupling", "program": "dft", "known_error": "In our tests on 31 oxides and halides of Zn, Cd, Ga, In, Ge, Sn or Sb, HSE06's gap was nearly always narrower than the measured one, by 0.55 eV on average."}, "notes": ["Coordinates of k are in the reciprocal axes of the conventional cell."], "values": {"band_gap_eV": 3.89, "gap_type": "indirect", "valence_top_at": "zone-boundary point k = (0.5, 0.5, 0)", "conduction_bottom_at": "zone-boundary point k = (0, 0, 0.5)", "least_direct_gap_eV": 4.43, "least_direct_gap_at": "zone-boundary point k = (0, 0, 0.5)", "band_gap_with_spin_orbit_eV": 3.89}, "structure": {"cell": {"a": 15.802, "b": 4.309, "c": 5.461, "beta": 96.04}, "sites": [["K", "4i", 0.1603, 0, 0.2985], ["In", "4i", 0.449, 0, 0.283], ["F", "4i", 0.0713, 0, 0.7805], ["F", "4i", 0.3226, 0, 0.373], ["F", "4i", 0.4183, 0, 0.9027]], "relaxed_in": "r²SCAN", "starting_structure": "a calculated one from the Alexandria database"}, "ground_state": {"method": "r²SCAN", "program": "dft", "energy_above_hull_meV_per_atom": 23, "band_gap_eV": 3.19, "magnetic_order": "none"}, "notes_on_the_results": {"notes": ["Spin–orbit coupling doesn't change the gap in r²SCAN on this structure, and so is taken not to change HSE06's."]}, "run_times": {"this_property": ["HSE06 single point with band energies (10 atoms, 36 k-points, bands at 3 k-points): 6 s on 16 vCPUs (AMD EPYC).", "r²SCAN+SOC single point with band energies (10 atoms, 64 k-points, with a search for the band edges over many further k-points): 8 s on 16 vCPUs (AMD EPYC).", "Together these used 3.7 vCPU-minutes.", "Of these, the runs added for a study of the band edges with spin–orbit coupling (methods run: r²SCAN+SOC) used 2.1 vCPU-minutes.", "A calculation may also rest on runs that weren't added for it."]}}